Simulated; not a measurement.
{"formula": "La8Ru2In", "space_group": "C2/m", "property": "Bader charges", "method": {"name": "r²SCAN, with Bader's analysis of the density", "program": "our DFT code", "known_error": "In our tests on over 100 crystals, our DFT code's and VASP's mean charges of an element differed by 0.01 e in the median, and by about 0.3 e at most, in perchlorates, where our DFT code's match a calculation with all the electrons."}, "notes": ["Sites are numbered by element in the order of the structure's list, and are given only where an element's atoms differ by 0.05 e or more.", "A Bader charge is not an oxidation state: in a salt it's usually smaller, and in an alloy it also counts how the atoms share the space.", "Our own script averages the atoms' charges, and gives any maximum of the density on a bond between two like atoms of a non-metal or metalloid to those atoms.", "Electrons between the atoms, as in an electride, count as an atom's unless the density has a maximum there."], "caution": "The crystal's structure or ground state is in some doubt; see the notes after the results.", "values": {"mean_charges_e": {"La": 0.73, "Ru": -2.0, "In": -1.81}, "charges_of_unlike_sites_e": {"La1": 0.89, "La2": 0.38, "La3": 0.81}, "mean_basin_volumes_Å3": {"La": 29.8, "Ru": 32.0, "In": 47.0}}, "structure": {"cell": {"a": 8.923, "b": 14.337, "c": 5.588, "beta": 102.29}, "sites": [["La", "4g", 0, 0.2512, 0], ["La", "4i", 0.4016, 0, 0.2086], ["La", "8j", 0.2021, 0.1267, 0.5496], ["Ru", "4h", 0, 0.2853, 0.5], ["In", "2a", 0, 0, 0]], "relaxed_in": "r²SCAN", "starting_structure": "a calculated one from the Alexandria database"}, "ground_state": {"method": "r²SCAN", "program": "our DFT code", "energy_above_hull_meV_per_atom": 103, "magnetic_order": "antiferromagnetic", "kind_of_order_is_decided_in_this_method": false}, "notes_on_the_results": {"notes": ["The remaining notes are on the crystal's structure and ground state.", "The magnetic order is undecided, since the lowest states are too close to rank with confidence. DFT often gives a metal weak moments that the real one lacks, so this one's may not be real."]}, "run_times": {"this_property": ["Our DFT code, r²SCAN single point with Bader charges, 2 runs (22 atoms, 144 k-points, spin-polarised): 5.3 to 11 min each on 16 vCPUs (AMD EPYC)."]}}